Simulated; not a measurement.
{"title": "SiHCl(g) → SiHCl*, at an atom of a step's edge and a top atom bonded to it (bare Si and bare C) on otherwise H-covered 4H-SiC(000-1) with bilayer steps", "sort": "addition to dangling bonds", "process": "epitaxy on 4H-SiC from the vapour, or its doping, pretreatment or contamination", "equation": "SiHCl(g) → SiHCl*", "surface": "H-covered 4H-SiC(000-1) with bilayer steps: the face that ends in C, with a strip of the top bilayer, four zigzag chains wide, that runs along ⟨11-20⟩ and repeats every eight. The slab is two atomic layers thinner between the strips. The site is at the edge that ends in atoms with one dangling bond each. At the other edge, a top atom of Si is bonded to the lower terrace, and one of C bears two H. The terraces are far narrower than an off-axis wafer's, and only one of the polytype's two sorts of bilayer is on top. Each dangling bond bears H, except at the reacting site. The site is an atom of a step's edge and a top atom bonded to it (Si and C), which are bare. What it costs to uncover a site isn't counted. In the equation, * marks a group on the surface.", "molecules": ["chlorosilylene"], "series": [{"series": "addition to dangling bonds, as the site changes (reaction: SiHCl(g) → SiHCl*; crystal: 4H-SiC; face: (000-1) with bilayer steps; cover of the other sites: H)", "what_changes": "the site", "here": "at an atom of a step's edge and a top atom bonded to it (bare Si and bare C)"}, {"series": "addition to dangling bonds, as the reaction changes (crystal: 4H-SiC; face: (000-1) with bilayer steps; cover of the other sites: H; at an atom of a step's edge and a top atom bonded to it (bare Si and bare C))", "what_changes": "the reaction", "here": "SiHCl(g) → SiHCl*"}, {"series": "addition to dangling bonds, as the face changes (reaction: SiHCl(g) → SiHCl*; crystal: 4H-SiC; cover of the other sites: H; site: an atom of a step's edge and a top atom bonded to it)", "what_changes": "the face", "here": "(000-1) with bilayer steps, at an atom of a step's edge and a top atom bonded to it (bare Si and bare C)"}], "method": {"slab": "The slab has 6 atomic layers, and was built at the bulk's r²SCAN+rVV10 lattice constants. Its lowest two layers are held, as is the underside's ending of H. The top's reconstruction and cover were chosen, and weren't tested against others. For this record DFT relaxed all but the 96 held atoms of the slab's 230 (Si₈₀C₈₀H₇₀), in a periodic cell of 12.30 by 21.30 Å at 90° (2.62 nm²) that is 22.5 Å high.", "dft": "Plane-wave PAW DFT in our DFT code, with a cutoff of 510 eV (around which the plane waves fade out), the single k-point (0.25, 0.25), Gaussian smearing of 0.02 eV and a dipole correction. Each gas is one molecule in a box, at the same cutoff. Structures were converged on r²SCAN+rVV10's own forces, to 0.03 eV/Å unless a doubt says otherwise, by our optimiser, in which a learned potential only chooses the next point. Each energy is then a single point with a search for lower electronic states, magnetic ones included. The values in HSE06-D3(BJ), rev-vdW-DF2, RPBE and ωB97M-V are such single points on r²SCAN+rVV10's structures, and not those methods' own minima or saddles. RPBE has no dispersion term, so can put a state that dispersion binds, as it does a large adsorbed molecule, far too high.", "search": "Paths were searched with the potential PET-MAD (PET-MAD-S 1.6, learned from r²SCAN without spin), with D3(BJ) added. From 1 choice of reacting atoms it relaxed 98 poses with the bonds half made, tried to climb from 7 of them to saddles, and drove the bonds from 10 other starts, and found 11 paths, repeats included. One of the lowest paths was then tried in DFT. A lower path, or another reaction altogether, may exist. Any barrier between the gas and the path's start wasn't searched for in DFT.", "zero_point_terms": "They are harmonic, from the vibrations of 13 atoms at and around the reacting bonds, with all the others held. Each is for r²SCAN+rVV10's own states, and needn't suit a method whose value is between others."}, "known_errors": ["This sort of step missed our check against measurements. Against the measured activation energy of acetylene's sticking on Si(001), with zero-point terms added and the lowest of our mechanisms, r²SCAN+rVV10 was 0.50 eV too low (311% of its size). On the same structures the error was 0.48 eV (302%) in HSE06-D3(BJ), 0.41 eV (255%) in rev-vdW-DF2, 0.01 eV (6%) in RPBE. An apparent activation energy of sticking is only a rough measure of the saddle's energy from the gas.", "In 94 random steps of this kind, a second search with two to four times the tries found a path more than 0.1 eV lower, or one with no barrier, in 6, where barriers averaged 1.0 eV. Six slower ones hadn't ended, and neither search can find a mechanism that wasn't among its routes.", "On our structures, mostly of non-metals, VASP's single points repeated 133 of r²SCAN+rVV10's barriers to 0.008 eV on average (1% of their mean size), and 159 reaction energies to 0.012 eV (1%). A finer k-mesh moved such values by under 0.01 eV on average (under 1%), and by 0.17 eV at most.", "Energies are electronic ones, extrapolated to no smearing, with no zero-point, thermal or entropy terms and no spin–orbit coupling. They hold for this slab and coverage, and the slab's size wasn't varied for this case."], "doubts": ["Some of these results are doubtful; see the notes after them."], "reacting_bonds": {"site_and_mechanism": "the Si atom bridges the two sites"}, "outcome": "No barrier was found along this path. DFT followed it downhill to the reacted state. It starts 0.61 eV below the reactants apart, with the gas's nearest atom 3.2 Å from one of the surface's.", "values": [{"quantity": "barrier from the path's start to its end", "definition": "No saddle was found, in r²SCAN+rVV10. The other methods didn't test that.", "eV": {"r²SCAN+rVV10": 0.0}}, {"quantity": "reaction energy, with further reactions", "definition": "The energy of the path's end less that of the reactants apart. It's negative where the step releases energy. The product is the minimum in which this path ends, and may not be the lowest. It isn't that of the equation as written, since other bonds have changed too (in the path's end, Si19–Cl232 formed, and Si231–Cl232 parted).", "eV": {"r²SCAN+rVV10": -3.19, "HSE06-D3(BJ)": -3.45, "rev-vdW-DF2": -2.97, "RPBE": -2.15, "ωB97M-V": -3.3}, "agreement": "The slab's 4 methods with dispersion agree on the sign, and span 0.48 eV, or 15% of r²SCAN+rVV10's value. RPBE, without dispersion, has the same sign as r²SCAN+rVV10.", "zero_point_term_to_add_eV": {"r²SCAN+rVV10": 0.08}}], "states": {"about": "All of these are r²SCAN+rVV10's, unless a key names another method. An atom's number is its place in the cell, and a bonded neighbour is any atom within about 1.3 times the sum of the covalent radii, which at a saddle can be a mere contact. Energies count from the surface before the step, with any arriving gas far away. Stiff vibrations are the harmonic ones above 1300 cm⁻¹, of the atoms around the reacting bonds alone. A slab's gap and edges are those of the whole thin slab at its k-points, surface states and underside included, so they aren't the material's own. Those points omit Γ, so they can overstate even the slab's gap, and serve only to compare states. Where a molecule has no bound empty level, its LUMO is a state of its box. The dipole is the whole cell's, and is positive where its positive end is on top.", "in_order": [{"state": "the surface before the step", "is": "a minimum", "stiff_vibrations_per_cm": [2123, 3046], "bonded_neighbours_Å": {"C2": "Si19 1.74, Si18 1.82, Si22 1.85", "Si19": "C2 1.74, C3 1.83, C47 1.83"}, "bader_charges_e": {"C2": -2.78, "Si19": 2.72}, "gap_eV": {"r²SCAN+rVV10": 2.13, "HSE06-D3(BJ)": 2.8}, "band_edges_from_the_vacuum_eV": {"r²SCAN+rVV10": {"highest_filled": -4.41, "lowest_empty": -2.27}, "HSE06-D3(BJ)": {"highest_filled": -4.8, "lowest_empty": -2.0}}, "dipole_e_Å": 2.28}, {"state": "the arriving gas", "is": "a molecule of SiHCl", "stiff_vibrations_per_cm": [2000], "bonded_neighbours_Å": {"Si231": "H233 1.53, Cl232 2.08"}, "bader_charges_e": {"Si231": 1.45}, "homo_lumo_gap_eV": {"r²SCAN+rVV10": 2.43, "HSE06-D3(BJ)": 3.25}}, {"state": "the path's start", "is": "no minimum, but the point from which DFT's free relaxation began, as the potential's search placed it", "energy_eV": -0.61, "lengths_Å": {"Si231–Si19": 3.94, "Si231–C2": 3.31}}, {"state": "the path's end", "is": "a minimum", "energy_eV": -3.19, "lengths_Å": {"Si231–Si19": 2.86, "Si231–C2": 1.91}, "stiff_vibrations_per_cm": [1979, 2177, 3016], "bonded_neighbours_Å": {"C2": "Si19 1.85, Si18 1.87, Si22 1.88, Si231 1.91", "Si19": "C3 1.84, C2 1.85, C47 1.86, Cl232 2.17", "Si231": "H233 1.53, C2 1.91"}, "bader_charges_e": {"C2": -2.9, "Si19": 2.89, "Si231": 1.39, "sum over the atoms from the gas": -0.08}, "gap_eV": {"r²SCAN+rVV10": 2.31, "HSE06-D3(BJ)": 3.04}, "dipole_e_Å": 2.05, "other_bonds_since_the_reactants": "Si19–Cl232 formed, and Si231–Cl232 parted"}]}, "structures": {"about": "Positions in Å of the reacting groups and the atoms that hold them, with the vacuum along +z. The slab is periodic in its plane, so two bonded atoms may be printed a cell apart. The minima and saddles are r²SCAN+rVV10's.", "the path's start": "C2 4.61 9.69 13.21; C3 7.69 9.71 13.13; Si18 3.10 8.86 12.54; Si19 6.10 9.17 12.44; Si22 4.61 11.47 12.59; C47 6.16 8.87 10.63; Si231 5.37 8.78 16.29; Cl232 4.90 6.74 16.65; H233 4.08 9.27 16.96", "the path's end": "C2 4.60 9.74 13.16; C3 7.70 9.76 13.11; Si18 3.08 8.87 12.50; Si19 6.15 8.96 12.51; Si22 4.62 11.52 12.54; C47 6.15 8.86 10.65; Si231 4.84 9.39 15.02; Cl232 6.08 7.16 13.70; H233 3.61 8.49 15.19"}, "notes_on_the_results": {"doubts": ["By the path's end, Si19–Cl232 formed, and Si231–Cl232 parted too. The equation doesn't show that, and the energies include it."]}, "run_times": ["relaxations with the learned potential PET-MAD and D3(BJ) (230 atoms): 66 s on 8 vCPUs (AMD EPYC).", "search for the step's paths with the learned potential PET-MAD and D3(BJ) (233 atoms): 2,879 s on 16 vCPUs (AMD EPYC).", "r²SCAN+rVV10 relaxation in our DFT code, with the learned potential PET-MAD choosing the steps, 3 runs (230 to 233 atoms): 109 to 375 s each on 16 vCPUs (AMD EPYC).", "r²SCAN+rVV10 single point in our DFT code, with a search for lower electronic states, 5 runs (230 to 233 atoms): 140 to 455 s each on 16 vCPUs (AMD EPYC, Intel Xeon).", "r²SCAN+rVV10 relaxation of a molecule in our DFT code, with the learned potential PET-MAD choosing the steps (3 atoms): 22 s on 8 vCPUs (Intel Xeon).", "r²SCAN+rVV10 single point of a molecule in our DFT code, with a search for lower electronic states (3 atoms): 26 s on 8 vCPUs (AMD EPYC).", "r²SCAN+rVV10 search for saddles and their ends in our DFT code, with the learned potential PET-MAD choosing the steps (233 atoms): 341 s on 16 vCPUs (AMD EPYC).", "rev-vdW-DF2 single point of a molecule in our DFT code, with a search for lower electronic states (3 atoms): 26 s on 8 vCPUs (AMD EPYC).", "RPBE single point of a molecule in our DFT code, with a search for lower electronic states (3 atoms): 14 s on 8 vCPUs (AMD EPYC).", "HSE06-D3(BJ) single point of a molecule in our DFT code, with a search for lower electronic states (3 atoms): 21 s on 8 vCPUs (AMD EPYC).", "ωB97M-V single point of a molecule in our DFT code, with a search for lower electronic states (3 atoms): 48 s on 8 vCPUs (AMD EPYC).", "rev-vdW-DF2 single point in our DFT code, with a search for lower electronic states, 2 runs (230 to 233 atoms): 118 to 140 s each on 16 vCPUs (AMD EPYC).", "RPBE single point in our DFT code, with a search for lower electronic states, 2 runs (230 to 233 atoms): 88 to 140 s each on 16 vCPUs (AMD EPYC).", "HSE06-D3(BJ) single point in our DFT code, with a search for lower electronic states, 2 runs (230 to 233 atoms): 22 to 23 s each on one H200.", "ωB97M-V single point in our DFT code, with a search for lower electronic states, 2 runs (230 to 233 atoms): 77 to 92 s each on one H200.", "r²SCAN+rVV10 force constants by finite differences in our DFT code, 2 runs (230 to 233 atoms): 762 to 1,792 s each on 16 vCPUs (AMD EPYC).", "r²SCAN+rVV10 force constants by finite differences in our DFT code (3 atoms): 46 s on 8 vCPUs (AMD EPYC)."]}